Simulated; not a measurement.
{"formula": "Ba3GaO4F", "space_group": "I4/mcm", "property": "band gap under pressure", "method": {"name": "r²SCAN, from cells of slightly less and more volume with the shape and atoms relaxed, at 0 K", "program": "dft", "known_error": "In our tests of r²SCAN on nine mostly stiff crystals without moments, the gap's dE/d ln V was on average 1.0 eV from the measured one and its dE/dP 7 meV per GPa, though a soft crystal's error per GPa can be many times that."}, "notes": ["The remaining notes are on the crystal's structure and ground state.", "The gap in r²SCAN is typically 20 to 30% too narrow, by our tests."], "caution": "Some of these results are doubtful; see the notes after them.", "structure": {"cell": {"a": 7.231, "c": 11.728}, "sites": [["Ba", "4a", 0, 0, 0.25], ["Ba", "8h", 0.1687, 0.6687, 0], ["Ga", "4b", 0, 0.5, 0.25], ["O", "16l", 0.1413, 0.6413, 0.351], ["F", "4c", 0, 0, 0]], "relaxed_in": "r²SCAN", "starting_structure": "a guess, made by putting other elements into another crystal's structure, and relaxing or resizing it with learned potentials"}, "values": {"gap_slope_with_pressure_meV_per_GPa": null, "gap_slope_with_log_volume_eV": null, "least_direct_gap_slope_with_log_volume_eV": -2.9, "hydrostatic_bulk_modulus_GPa": 84.1}, "ground_state": {"method": "r²SCAN", "program": "dft", "energy_above_hull_meV_per_atom": 0, "band_gap_eV": 4.77, "magnetic_order": "none"}, "notes_on_the_results": {"notes": ["With 2% less and more volume (steps of 0.02 in ln V), and the shape and atoms relaxed, the pressure changes by +1.75 and −1.61 GPa, which is a bulk modulus of 84.1 GPa. Each 1% of volume changes a by 0.37% and c by 0.26%.", "The r²SCAN gap changes by +65 meV when squeezed and by −147 meV when stretched. Those make no single slope, as the bottom of the conduction bands moves to another k-point when squeezed. The squeezed side alone gives a dE/d ln V of −3.24 eV and the stretched side −7.35, and neither counts as a result.", "The least direct gap changes by +57 meV when squeezed and by −59 meV when stretched, so its dE/d ln V is −2.90 eV and its dE/dP is 34.5 meV per GPa."]}, "run_times": {"this_property": ["r²SCAN relaxation in a fixed cell, 5 runs (18 atoms, 5×5×5 k-mesh): from 8 s to 14 s (both of those: 3 steps) on 16 vCPUs (AMD EPYC), summing to 51 s.", "r²SCAN single point with band energies, 3 runs (18 atoms, 32 k-points, bands at 33 k-points): 12 to 20 s each on 4 vCPUs (AMD EPYC), summing to 46 s.", "Together these used 17 vCPU-minutes."]}}